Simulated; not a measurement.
{"material": "amorphous Si₅₃Ge₃₀Al₁₇ oxide", "family": "silicate glasses and oxynitrides", "design": {"base": "Si", "second": "Ge", "second_percent": 30, "third": "Al", "third_percent": 17, "fourth": null, "fourth_percent": 0, "nitrogen": 0}, "nominal_atomic_percent": {"Al": 5.83, "Ge": 10.29, "O": 65.69, "Si": 18.18}, "method": "One cell of this glass, which learned potentials quenched from the melt and DFT then relaxed. One cell's values scatter about the glass's. Springs kept the hot anions from pairing. So fast a quench leaves more disorder than a real glass has, and the composition may really crystallise or unmix. VASP then calculated the cells in r²SCAN+rVV10 at one k-point, without spin. A cell counts as relaxed if no force is over 0.15 eV/Å. A learned potential proposes how the ions follow a strain or a field, and directions in which it slides are pinned. That can leave one cell's modulus a fifth too high. The moduli are Voigt's averages, an upper bound. Neighbours are counted within 1.32 times the cation's usual distance to its three nearest anions, and their means are over the cations. The mean bond length averages each kind of bond's median. The formation energy is from the elements' crystals and molecules, whose runs had their own cutoff and k-meshes, with no correction. The electrons' responses are plain r²SCAN's. The spectrum is of independent electrons on a finer mesh, with the empty bands raised by HSE06's shift. Tauc's line is fitted where α is 30,000 to 200,000 per cm, and no gap is given where it ends well below the cells' lowest transitions. The index is at 633 nm, from ε∞ in a finite field, with that spectrum's dispersion.", "check_against_measurements": {"summary": "Against measurements on dense films and bulk glasses of oxides and oxynitrides, this method's mean error, and its root-mean-square error in a change, were: density 1% low and 5% (45 cases); Young's modulus 18% low and 21% (29 cases); index 1% high and 3% (34 cases); dielectric constant κ 3% low and 37% (76 cases); Tauc gap 13% low and 23% (31 cases, and 1 with no value). Over amorphous materials of all sorts, they were 1% high and 2% for 50 bond lengths, and 1% high and 13% for 53 coordination numbers. No formation energy or thermal conductivity was compared.", "properties": {"density": {"bar": "met", "least_change_taken_as_resolved": "12%"}, "Young's modulus": {"bar": "missed, with an error in a change of 21% (23% among films), against a bar of 11% and 64% for predicting no change", "least_change_taken_as_resolved": "26%"}, "refractive index": {"bar": "missed, with an error in a change of 4.1% among films, against a bar of 3.5% and 19% for predicting no change", "least_change_taken_as_resolved": "7%"}, "dielectric constant κ": {"bar": "missed, with an error in a change of 37% (45% among films), against a bar of 15% and 90% for predicting no change", "least_change_taken_as_resolved": "57%"}, "Tauc gap": {"bar": "missed, with an error in a change of 23%, against a bar of 9% and 39% for predicting no change", "least_change_taken_as_resolved": "26%"}, "mean bond length": {"bar": "missed, with an error in a change of 2.7% among films, against a bar of 2% and 22% for predicting no change", "least_change_taken_as_resolved": "4%"}, "mean coordination number": {"bar": "missed, with an error in a change of 13% (15% among films), against a bar of 10% and 69% for predicting no change", "least_change_taken_as_resolved": "17%"}}}, "atoms_in_the_cell": {"Al": 6, "Ge": 10, "O": 65, "Si": 18}, "density_g_per_cm3": 2.781, "youngs_modulus_gpa": 70.253, "mean_coordination": 4.059, "mean_bond_length_angstrom": 1.687, "formation_energy_ev_per_atom": -2.609, "static_dielectric_constant": 4.837, "refractive_index": 1.537, "tauc_gap_ev": 5.354, "bulk_modulus_gpa": 46.135, "shear_modulus_gpa": 28.187, "electronic_dielectric_constant": 2.33, "hse06_gap_between_levels_at_gamma_ev": 4.837, "failures": [], "structure_from_the_learned_potential": {"cubic_cell_side_angstrom": 11.335, "positions_angstrom": {"Al": [[1.084, 4.144, 4.429], [0.13, 10.427, 8.703], [9.402, 1.246, 4.846], [3.892, 4.641, 4.566], [2.67, 4.449, 7.175], [2.419, 10.64, 10.427]], "Ge": [[4.853, 9.402, 3.663], [8.602, 11.197, 10.405], [8.451, 10.554, 7.337], [6.459, 2.201, 11.073], [9.043, 6.193, 3.084], [5.493, 9.544, 6.832], [8.636, 4.343, 5.855], [6.74, 2.848, 4.015], [9.604, 7.749, 8.294], [11.225, 2.854, 1.829]], "O": [[3.829, 4.575, 1.157], [2.47, 3.824, 5.543], [0.992, 8.838, 2.453], [7.116, 4.999, 6.387], [7.464, 10.775, 1.99], [3.52, 7.117, 0.999], [7.47, 1.123, 10.108], [5.063, 2.541, 10.151], [9.993, 4.163, 6.917], [9.654, 2.92, 1.08], [2.086, 0.692, 6.349], [5.935, 1.45, 1.219], [5.273, 3.515, 4.512], [4.104, 1.093, 8.166], [7.849, 9.659, 10.188], [4.322, 5.164, 6.41], [9.128, 5.242, 4.49], [1.134, 3.871, 1.035], [6.7, 10.556, 7.633], [4.333, 5.974, 3.44], [10.945, 8.627, 9.113], [11.044, 1.309, 5.397], [11.328, 10.532, 6.998], [1.495, 7.53, 10.691], [1.998, 10.931, 8.698], [0.961, 10.415, 4.573], [5.69, 3.167, 7.634], [9.581, 11.107, 8.858], [8.787, 8.845, 7.245], [7.483, 3.603, 2.657], [10.601, 8.271, 0.526], [7.735, 7.939, 0.806], [5.775, 5.624, 8.54], [2.355, 11.013, 2.391], [0.325, 5.445, 5.274], [5.936, 6.136, 1.382], [7.388, 3.641, 0.055], [2.639, 0.717, 11.31], [8.221, 2.734, 5.158], [2.389, 4.442, 3.268], [0.664, 10.14, 10.529], [3.175, 9.067, 3.952], [10.336, 6.653, 7.243], [0.521, 1.254, 1.534], [5.37, 7.991, 7.6], [2.958, 2.235, 2.045], [11.18, 3.324, 3.492], [3.772, 6.968, 9.598], [9.367, 0.867, 3.144], [3.254, 3.547, 8.507], [8.663, 0.097, 5.923], [4.919, 10.936, 2.837], [7.62, 7.161, 3.273], [9.798, 9.68, 2.575], [1.15, 5.114, 7.715], [5.573, 8.464, 2.401], [6.148, 7.708, 10.117], [8.687, 7.202, 9.667], [5.817, 9.328, 5.127], [9.523, 11.331, 0.522], [3.41, 9.296, 10.772], [8.945, 5.374, 1.533], [10.473, 7.147, 2.964], [3.875, 10.173, 6.953], [6.658, 1.151, 3.792]], "Si": [[5.244, 7.091, 8.938], [5.723, 4.733, 7.189], [6.711, 7.43, 1.967], [3.042, 0.101, 7.498], [4.516, 2.595, 8.632], [8.365, 3.874, 1.333], [6.231, 0.406, 2.418], [3.12, 7.718, 10.893], [11.198, 5.344, 6.796], [7.629, 8.106, 10.551], [0.65, 0.089, 5.809], [2.131, 0.968, 1.468], [10.789, 8.49, 2.151], [1.871, 9.85, 3.371], [4.37, 5.976, 1.826], [2.577, 3.79, 1.79], [0.276, 8.542, 10.662], [9.074, 11.039, 2.096]]}}, "structure_relaxed_by_dft": {"cubic_cell_side_angstrom": 11.326, "positions_angstrom": {"Al": [[1.082, 4.147, 4.424], [0.124, 10.426, 8.693], [9.402, 1.253, 4.841], [3.887, 4.634, 4.558], [2.678, 4.454, 7.164], [2.413, 10.64, 10.414]], "Ge": [[4.847, 9.393, 3.659], [8.603, 11.191, 10.404], [8.449, 10.556, 7.334], [6.453, 2.205, 11.066], [9.04, 6.188, 3.087], [5.494, 9.527, 6.834], [8.637, 4.335, 5.857], [6.735, 2.842, 4.009], [9.586, 7.738, 8.289], [11.209, 2.848, 1.83]], "O": [[3.828, 4.567, 1.153], [2.465, 3.827, 5.535], [0.992, 8.835, 2.432], [7.113, 4.989, 6.382], [7.464, 10.772, 1.973], [3.523, 7.107, 0.99], [7.462, 1.122, 10.102], [5.051, 2.539, 10.146], [10.0, 4.151, 6.916], [9.64, 2.915, 1.077], [2.096, 0.68, 6.333], [5.927, 1.463, 1.226], [5.267, 3.512, 4.507], [4.104, 1.079, 8.164], [7.872, 9.643, 10.179], [4.321, 5.157, 6.409], [9.126, 5.232, 4.492], [1.126, 3.869, 1.028], [6.694, 10.551, 7.636], [4.329, 5.968, 3.437], [10.931, 8.624, 9.107], [11.04, 1.326, 5.404], [11.322, 10.521, 6.988], [1.486, 7.532, 10.692], [1.987, 10.926, 8.691], [0.945, 10.416, 4.552], [5.691, 3.152, 7.627], [9.583, 11.104, 8.85], [8.779, 8.841, 7.236], [7.478, 3.609, 2.657], [10.571, 8.277, 0.524], [7.732, 7.934, 0.819], [5.775, 5.607, 8.547], [2.364, 10.999, 2.381], [0.327, 5.449, 5.266], [5.942, 6.12, 1.383], [7.379, 3.65, 0.049], [2.638, 0.729, 11.295], [8.222, 2.728, 5.151], [2.384, 4.446, 3.263], [0.659, 10.141, 10.524], [3.166, 9.064, 3.956], [10.322, 6.646, 7.234], [0.521, 1.247, 1.539], [5.379, 7.965, 7.588], [2.947, 2.236, 2.058], [11.173, 3.32, 3.496], [3.764, 6.965, 9.582], [9.363, 0.886, 3.139], [3.25, 3.535, 8.487], [8.656, 0.104, 5.915], [4.913, 10.923, 2.823], [7.611, 7.151, 3.288], [9.791, 9.68, 2.584], [1.161, 5.12, 7.708], [5.555, 8.446, 2.4], [6.138, 7.714, 10.113], [8.677, 7.185, 9.668], [5.816, 9.325, 5.122], [9.536, 0.004, 0.525], [3.399, 9.294, 10.764], [8.944, 5.377, 1.531], [10.47, 7.143, 2.964], [3.869, 10.143, 6.968], [6.647, 1.143, 3.792]], "Si": [[5.245, 7.079, 8.936], [5.723, 4.723, 7.19], [6.708, 7.42, 1.976], [3.038, 0.091, 7.492], [4.513, 2.582, 8.624], [8.357, 3.88, 1.328], [6.227, 0.403, 2.41], [3.114, 7.713, 10.88], [11.196, 5.343, 6.793], [7.624, 8.097, 10.553], [0.649, 0.091, 5.8], [2.133, 0.967, 1.467], [10.774, 8.487, 2.149], [1.864, 9.843, 3.362], [4.372, 5.968, 1.821], [2.57, 3.791, 1.786], [0.265, 8.544, 10.658], [9.075, 11.04, 2.095]]}}, "run_times": ["melt and quench on the learned potential PET-MAD-S 1.6 (with VASP's single points, to correct its pressure), 6 runs (99 to 102 atoms): 8,138 to 25,279 s each on 4 vCPUs (AMD EPYC).", "r²SCAN+rVV10 relaxation in VASP, 6 runs (99 to 102 atoms): 574 to 2,256 s each on 16 vCPUs (AMD EPYC).", "r²SCAN response to a field in VASP, 4 runs (99 to 102 atoms): 1,251 to 2,452 s each on 16 vCPUs (AMD EPYC, Intel Xeon).", "r²SCAN+rVV10 force constants in VASP, 4 runs (99 to 102 atoms): 910 to 1,318 s each on 16 vCPUs (AMD EPYC, Intel Xeon).", "r²SCAN+rVV10 elastic constants in VASP, 6 runs (99 to 102 atoms): 1,724 to 3,126 s each on 16 vCPUs (AMD EPYC, Intel Xeon).", "HSE06 levels in VASP, 4 runs (99 to 102 atoms): 169 to 245 s each on 16 vCPUs (AMD EPYC, Intel Xeon).", "r²SCAN optical spectrum in VASP, 4 runs (99 to 102 atoms): 414 to 782 s each on 16 vCPUs (AMD EPYC, Intel Xeon).", "r²SCAN response to a field in VASP (again, by damped steps, as the Born charges had missed their sum rule), 3 runs (99 to 102 atoms): 2,158 to 5,133 s each on 16 vCPUs (AMD EPYC)."]}